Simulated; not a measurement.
{"formula": "Y2Ir3CuGa4", "space_group": "P-4m2", "property": "plasma frequency and Fermi velocity", "method": {"name": "r²SCAN", "program": "The DFT code and BoltzTraP2 26.3.1", "known_error": "In our tests on 28 metals, its plasma frequencies missed the measured ones by 13% in the median and were mostly too high, most of all in the magnets Fe and FeSn, at 1.7 and 2.6 times the measured."}, "notes": ["BoltzTraP2 interpolated the bands from 765 irreducible k-points. The sums over the Fermi surface are at 300 K, without spin–orbit coupling. The plasma frequency is Drude's, unscreened. All electrons are taken to have one mean free path λ, which isn't calculated. Correlations that make electrons heavier are left out."], "values": {"plasma_frequency_eV": 4.27, "rms_fermi_velocity_1e5_m_per_s": 4.84, "resistivity_times_mean_free_path_1e-16_ohm_m2": 13.8, "lowest_plasma_frequency_eV": 2.77, "highest_plasma_frequency_eV": 4.84, "resistivity_times_mean_free_path_along_best_axis_1e-16_ohm_m2": 11.0, "resistivity_times_mean_free_path_along_worst_axis_1e-16_ohm_m2": 29.1}, "structure": {"cell": {"a": 4.013, "c": 10.937}, "sites": [["Y", "2g", 0, 0.5, 0.2525], ["Ir", "1a", 0, 0, 0], ["Ir", "2g", 0, 0.5, 0.641], ["Cu", "1b", 0.5, 0.5, 0], ["Ga", "1c", 0.5, 0.5, 0.5], ["Ga", "1d", 0, 0, 0.5], ["Ga", "2g", 0, 0.5, 0.8686]], "relaxed_in": "r²SCAN", "starting_structure": "a calculated one from the Alexandria database"}, "ground_state": {"method": "r²SCAN", "program": "dft", "energy_above_hull_meV_per_atom": 61, "magnetic_order": "none"}, "notes_on_the_results": {"notes": ["The plasma frequency is 4.84 eV in the ab plane and 2.77 along c, with a root mean square of 4.27. On their own k-mesh, these sums have 0.52 states per eV and atom at the Fermi level.", "The resistivity times λ is 11.0 × 10⁻¹⁶ Ω m² in the ab plane and 29.1 along c, with a harmonic mean of 13.8."]}, "run_times": {"this_property": ["r²SCAN single point with band energies (10 atoms, 256 k-points, bands at 50 k-points): 33 s on 4 vCPUs (AMD EPYC).", "r²SCAN single point with band energies, 6 runs (10 atoms, 256 k-points): from 13 s (bands at 126 k-points) to 39 s (bands at 765 k-points) on 16 vCPUs (AMD EPYC), summing to 2.6 min.", "BoltzTraP2, band interpolation and Boltzmann transport, 4 runs (10 atoms, 8 bands): from 5 s (50 irreducible k-points) to 7 s (765 irreducible k-points) on 4 vCPUs (Intel Xeon), summing to 22 s.", "Together these used 46 vCPU-minutes."]}}